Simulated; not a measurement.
{"formula": "BaCrPdAs2", "space_group": "I-4m2", "property": "relaxed structure and formation energy", "method": {"name": "r²SCAN", "program": "dft", "known_error": "On magnetic metals in our tests, it missed measured formation enthalpies by 0.08 eV per atom and volumes by 2% on average. Its competing phases and elements may have used any of our builds. Put on one zero, their energies agreed within 0.13 meV per atom in nine of ten, but about one magnetic run in fifty ended in another state."}, "notes": ["A learned potential took the relaxation's first steps, and DFT finished it. No distortion of lower symmetry was looked for, except any that an order of spins or orbitals brings, so the crystal may be unstable against one.", "The hull is built from a list of measured and predicted phases of these elements, in the same method. Most of those were relaxed by a learned potential and then loosely by DFT, which in a few left the potential's cell as it was.", "In our tests the cohesive energies of 22 transition metals missed by 0.4 eV per atom on average, and a compound carries its elements' errors in proportion.", "The states at the Fermi level are averaged over about 0.1 eV.", "Our list of phases has no other structure of this formula, so none was compared.", "r²SCAN puts the magnetic metals Cr, Fe and Co too low in energy beside many of their compounds, so one that has been made can seem unstable, most of all where that element is among its competing phases. In our tests, the formation energies of CoSb, Co₂P, Zr₂Co, HfCo₂, FeGe, FeSi and Cr₃Si lay about 0.1 to 0.2 eV per atom above measured ones, but those of Pt's alloys with Cr or Fe (CrPt₃, FePt, FePt₃ and Fe₃Pt) lay about as far below.", "r²SCAN can give a metal moments that are too large, or that the real one lacks, and can choose the wrong order."], "caution": "Some of these results are doubtful; see the notes after them.", "values": {"formation_energy_eV_per_atom": -0.809, "energy_above_hull_meV_per_atom": 0, "cohesive_energy_eV_per_atom": 3.88, "band_gap_eV": 0.0, "states_at_fermi_level_per_eV_per_atom": 0.6, "unenhanced_sommerfeld_coefficient_mJ_per_K2_per_mol_of_atoms": 1.41, "density_g_per_cm3": 6.57, "volume_Å3_per_atom": 22.53, "magnetic_order": "antiferromagnetic", "kind_of_order_is_decided_in_this_method": true, "net_moment_μB_per_formula_unit": 0.0, "dimensions_of_bonding": 3, "is_polar": false, "nearest_neighbours_Å": {"Cr–As": 2.51, "Pd–As": 2.51, "Ba–As": 3.47}, "neighbours": {"Ba": "8 As at 3.47 Å [BaAs₈ cube]", "Cr": "4 As at 2.51 Å and 4 Pd at 2.95 Å [CrAs₄ tetrahedron]", "Pd": "4 As at 2.51 Å and 4 Cr at 2.95 Å [PdAs₄ tetrahedron]", "As": "2 Cr at 2.51 Å, 2 Pd at 2.51 Å and 4 Ba at 3.47 Å"}, "shortest_distances_of_other_pairs_Å": {"Ba–Cr": 3.85, "Ba–Pd": 3.85}, "lowest_mixture_of_other_formulas": [{"formula": "Ba4Pd5As5", "space_group": "Cmcm", "share_of_atoms": 0.56, "formation_energy_eV_per_atom": -0.997, "structure_is_by_analogy": true}, {"formula": "CrAs", "space_group": "P6_3/mmc", "share_of_atoms": 0.24, "formation_energy_eV_per_atom": -0.404, "structure_is_from": "the Materials Project"}, {"formula": "BaCr2As2", "space_group": "I4/mmm", "share_of_atoms": 0.2, "formation_energy_eV_per_atom": -0.744, "structure_is_from": "the Materials Project"}], "energy_above_that_mixture_meV_per_atom": -5}, "structure": {"cell": {"a": 4.174, "c": 12.932}, "sites": [["Ba", "2a", 0, 0, 0], ["Cr", "2c", 0, 0.5, 0.25], ["Pd", "2d", 0, 0.5, 0.75], ["As", "4e", 0, 0, 0.3582]], "relaxed_in": "r²SCAN", "before_relaxation": {"source": "a calculated one, made by putting other elements into a structure from the Materials Project or the Crystallography Open Database and relaxing it with the learned potential PET-OMat", "space_group": "I-4m2", "cell": {"a": 4.172, "c": 12.891}, "sites": [["Ba", "2a", 0, 0, 0], ["Cr", "2c", 0, 0.5, 0.25], ["Pd", "2d", 0, 0.5, 0.75], ["As", "4e", 0, 0, 0.357]]}}, "notes_on_the_results": {"notes": ["Through its 8 As, Ba shares faces with 4 Ba, edges with 4 Ba, 4 Cr and 4 Pd, and corners with 8 Cr and 8 Pd. Through its 4 As, Cr shares edges with 4 Ba and 4 Pd, and corners with 8 Ba and 4 Cr (Cr–As–Cr 112°). Through its 4 As, Pd shares edges with 4 Ba and 4 Cr, and corners with 8 Ba and 4 Pd (Pd–As–Pd 112°).", "The formation energy is relative to bcc Ba, antiferromagnetic bcc Cr, fcc Pd (ferromagnetic in r²SCAN, unlike the real metal; the moments lower that metal by about 10 meV per Pd atom) and black As (not its usual form).", "Against the structure on which the magnetic orders were first compared, the lowest one's relaxation strains the crystal by up to 2.7%."]}, "run_times": {"relaxation_and_ground_state": ["r²SCAN single point, 9 runs: from 10 s (5 atoms, 100 k-points, spin-polarised) to 36 s (10 atoms, 200 k-points, spin-polarised, light settings) on 4 vCPUs (AMD EPYC), summing to 3.0 min.", "r²SCAN single point, 3 runs (spin-polarised): from 17 s (10 atoms, 392 k-points) to 39 s (20 atoms, 144 k-points, light settings) on 16 vCPUs (AMD EPYC), summing to 80 s.", "r²SCAN relaxation, 2 runs (spin-polarised, 5 steps): 11 s (5 atoms, 400 k-points) and 16 s (10 atoms, 243 k-points) on 16 vCPUs (AMD EPYC).", "r²SCAN single point with band energies (10 atoms, 392 k-points, bands at 121 k-points, spin-polarised): 36 s on 16 vCPUs (AMD EPYC).", "Together these used 50 vCPU-minutes."]}}